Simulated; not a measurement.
{"formula": "Ba2GeP2", "space_group": "P2_1/c", "property": "surface energy and band edges", "of": {"face": "(0 1 0)", "termination": "Ge, with 2 P at 0.65 Å beneath it as cut"}, "method": {"name": "r²SCAN+rVV10 on a slab, with HSE06 for the band edges that are marked so", "program": "dft", "known_error": "In our tests on ten faces, ionisation energies were on average 0.4 eV off in HSE06 and 0.8 in r²SCAN, and up to 1.1 and 1.7 too low (MgO), and seven faces' affinities 0.3 and 0.4 eV off on average, and up to 0.9 and 1.2; the surface energy is untested."}, "notes": ["The cut breaks 13.0 Ba–P (3.25 to 3.60 Å), 3.2 Ge–P (2.29 Å) and 1.6 Ge–Ge (2.44 Å) bonds per nm², for the two new faces together.", "The slab is bare and stoichiometric. A learned potential (PET-OMat) chose its cut and starting positions, from which r²SCAN+rVV10 relaxed it, with its middle held. A reconstruction may have been missed."], "caution": "Some of these results are doubtful; see the notes after them.", "structure": {"cell": {"a": 8.561, "b": 9.536, "c": 7.493, "beta": 105.97}, "sites": [["Ba", "4e", 0.0077, 0.1427, 0.2611], ["Ba", "4e", 0.4805, 0.6628, 0.0993], ["Ge", "4e", 0.357, 0.0296, 0.9737], ["P", "4e", 0.2369, 0.5988, 0.6582], ["P", "4e", 0.2446, 0.096, 0.6726]], "relaxed_in": "r²SCAN+rVV10", "starting_structure": "a calculated one from the Materials Project", "slab": {"atoms": 60, "thickness_A": 28.6, "surface_cell": {"a": 7.49, "b": 8.56, "gamma": 106.0}}}, "values": {"surface_energy_J_per_m2": 0.83, "ionisation_energy_eV": 3.75, "electron_affinity_eV": 3.09, "ionisation_energy_hse06_eV": 3.87, "electron_affinity_hse06_eV": 2.93, "gap_at_face_eV": 0.66, "tensile_surface_stress_averaged_over_directions_N_per_m": 0.4, "outer_atoms_move_out_from_slab_middle_A": {"Ge": 0.12}}, "ground_state": {"method": "r²SCAN+rVV10", "program": "dft", "energy_above_hull_meV_per_atom": 0, "magnetic_order": "none"}, "notes_on_the_results": {"notes": ["Relaxing forms new Ge–P bonds of 2.29 Å in place of severed ones.", "It moves Ge atoms by up to 1.6 Å, so the values are of a face that has rearranged, and may no longer end as it was cut.", "The surface stress isn't converged with thickness: a thinner slab gives 0.7 N/m.", "Another cut of this face gives 0.78 J/m².", "The remaining notes are on the crystal's structure and ground state.", "At its size, the gap in r²SCAN+rVV10 is typically 20 to 40% too narrow, by our tests, and can be under half the real one."]}, "run_times": {"this_property": ["The learned potential PET-OMat, first guess at the structure, which DFT may not use (20 atoms): 13 s on 4 vCPUs (Intel Xeon).", "The learned potential PET-OMat, screening and relaxations of candidate slabs, 3 runs (at most 128 atoms): from 45 s (1 face) to 8.2 min (14 faces) on 16 vCPUs, summing to 11 min.", "r²SCAN+rVV10 relaxation in a fixed cell, 8 runs (cell with vacuum): from 44 s (40 atoms, 6 k-points, 6 steps) to 84 s (60 atoms, 9 k-points, 5 steps) on 16 vCPUs (AMD EPYC), summing to 7.9 min.", "r²SCAN+rVV10 single point, 15 runs: from 10 s (20 atoms, 60 k-points) to 74 s (60 atoms, 16 k-points, cell with vacuum) on 16 vCPUs (AMD EPYC), summing to 7.9 min.", "r²SCAN+rVV10 single point with band energies, 5 runs: from 11 s (20 atoms, 36 k-points, bands at 1 k-point) to 3.1 min (60 atoms, 16 k-points, bands at 20 k-points, cell with vacuum) on 16 vCPUs (AMD EPYC), summing to 8.2 min.", "HSE06 single point with band energies (20 atoms, 36 k-points, bands at 2 k-points): 39 s on 32 vCPUs (AMD EPYC).", "HSE06 single point, 4 runs (40 atoms, cell with vacuum): from 24 min (6 k-points) to 89 min (4 k-points) on 16 vCPUs (AMD EPYC), summing to 3.3 h.", "Together these used 63 vCPU-hours.", "These runs were for 4 cuts of its faces together."]}}